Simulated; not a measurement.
{"formula": "AgPdO2", "space_group": "I4_122", "property": "magnetic ground state among collinear orders", "method": {"name": "r²SCAN", "program": "dft", "known_error": "On insulators without a U in our tests, it told rightly whether a magnet has a net moment or is an antiferromagnet in 124 of 135, missed measured ordered moments by 0.4 μB on average, and gave an order to 9 of 22 that really have none. Its competing phases and elements may have used any of our builds. Put on one zero, their energies agreed within 0.13 meV per atom in nine of ten, but about one magnetic run in fifty ended in another state."}, "notes": ["The moments are spins alone, and a site's is that within a sphere whose radius is about 0.4 of its atom's shortest bond."], "caution": "Some of these results are doubtful; see the notes after them.", "values": {"magnetic_order": "antiferromagnetic", "kind_of_order_is_decided_in_this_method": true, "net_moment_μB_per_formula_unit": 0.0, "site_moments_μB": {"Ag": [0.3, -0.3], "O": [0.2, -0.2, 0.0]}, "list_of_orders": [{"order": "the ground state's order (spins opposed in 3/4 of the Ag–Ag pairs at 3.51 Å and half at 4.46 Å)", "energy_meV_per_magnetic_atom": -6.1}, {"order": "spins opposed in half of the Ag–Ag pairs at 3.51 Å and none at 4.46 Å", "energy_meV_per_magnetic_atom": -4.3}, {"order": "spins opposed in 1/4 of the Ag–Ag pairs at 3.51 Å and half at 4.46 Å", "energy_meV_per_magnetic_atom": -3.6}, {"order": "spins opposed in half of the Ag–Ag pairs at 3.51 Å and all at 4.46 Å", "energy_meV_per_magnetic_atom": -3.0}, {"order": "parallel spins", "energy_meV_per_magnetic_atom": 0}, {"order": "spins opposed in all of the Ag–Ag pairs at 3.51 Å and none at 4.46 Å", "energy_meV_per_magnetic_atom": 6.9}]}, "structure": {"cell": {"a": 4.451, "c": 10.885}, "sites": [["Ag", "4a", 0, 0, 0], ["Pd", "4b", 0, 0, 0.5], ["O", "8f", 0.2721, 0.25, 0.125]], "relaxed_in": "r²SCAN", "starting_structure": "a calculated one from the Alexandria database"}, "ground_state": {"method": "r²SCAN", "program": "dft", "energy_above_hull_meV_per_atom": 68}, "notes_on_the_results": {"notes": ["By their coarse meshes of k-points, the list's energies can be several meV off.", "The crystal lies 68 meV per atom above another structure of this formula, one from the Materials Project in space group P2/m.", "Spins are opposed in 3/4 of the Ag–Ag pairs at 3.52 Å and in half at 4.45 Å. The spins form (101) layers 1.0 to 3.1 Å apart, two up and two down.", "This is the lowest state found from ten collinear starts. The list's distances and energies, per Ag, are from rougher runs with fewer k-points, on the structure relaxed from parallel spins. With the two compared states relaxed and with the full k-points, this state lies 8.4 meV per Ag below parallel spins. The list leaves out the state without moments, which lies at +18.6.", "In its magnetic order, a distortion strains the crystal by up to 0.5% and shifts atoms by up to 0.02 Å, which is averaged out in the structure that is given.", "Without a U, the gap in r²SCAN of a compound with moments on an open d shell can be several times too narrow."]}}